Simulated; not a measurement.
{"material": "amorphous Hf₀.₇Ti₀.₃O₂ on Ge", "family": "amorphous insulators on silicon, germanium and other cubic channels", "design": {"channel": "Ge", "host": "Hf", "guest": "Ti", "share": 0.3, "nitrogen": 0}, "what": "one cell of amorphous Hf₀.₇Ti₀.₃O₂", "formula": "Hf23Ti10O66", "method": "Quenched from the melt with the learned potential PET-MAD, which also gave the vibrations, and relaxed with its cell in r²SCAN (our DFT code). The gap with vibrations is from one snapshot, so its difference from the gap at rest is noisy. A gap is at Γ. It passes over one filled level for every 20 anions, and up to as many empty ones that are spread over fewer than ten atoms. The optical permittivity is from r²SCAN in VASP.", "check_against_measurements": {"summary": "This method failed its check, against internal photoemission from one group on 12 channels and photoemission from seven groups on silicon. Between channels, a change in the insulator's conduction edge over the channel's valence edge was 0.68 eV off (root mean square), where 0.5 was allowed and predicting no change gives 0.70. A change of insulator was 0.69 eV off for electrons, against 0.64, and 0.87 for holes, against 0.92. Without silica, both were about twice as far off as predicting no change. Against internal photoemission, the conduction edges of insulators other than silica lay 0.5 eV too low on silicon, on average, and 0.5 eV too high on germanium. Barriers for holes were 0.7 eV too high on average, and Al₂O₃'s and HfO₂'s on silicon 0.9 to 2.3 eV too high. Nine of the alloy channels weren't compared, SiGe among them. The channel's gap, which the barrier for electrons subtracts, is unchecked, as are the density, the permittivity and the bonds.", "properties": {}}, "caveats": ["By our own rule, a cell is partly crystallised if its cations' strongest Bragg peak is over half a perfect crystal's. Glassy ones have 0.15 to 0.4 of it, and some lie between.", "The hybrid's gaps of these glasses can miss those of real films by about 2 eV either way. Silica's is 9.9 eV against a measured 8.9 (Afanas'ev and Stesmans, 2000)."], "quench_ps": 13.8, "partly_crystallised": false, "density_g_cm3": 7.293, "optical_permittivity_zz": 4.235, "gap_ev": {"r2scan": 3.811, "hse06": 5.078, "dielectric_dependent_pbe0": 5.711, "dielectric_dependent_pbe0_with_vibrations": 5.562}, "cations": {"Hf": {"anions_around": 6.435, "median_bond_angstrom": 2.116}, "Ti": {"anions_around": 5.2, "median_bond_angstrom": 1.907}}, "largest_force_left_ev_angstrom": 0.025, "structure_from_learned_potential": {"lattice_angstrom": [[10.872, 0.0, 0.0], [0.0, 10.872, 0.0], [0.0, 0.0, 10.872]], "sites_fractional": [["Hf", 0.7609, 0.8814, 0.5671], ["Hf", 0.6596, 0.5846, 0.736], ["Hf", 0.9565, 0.4772, 0.2217], ["Ti", 0.3782, 0.5483, 0.823], ["Ti", 0.5206, 0.1914, 0.0902], ["O", 0.1293, 0.0636, 0.3811], ["O", 0.3854, 0.6141, 0.9835], ["Hf", 0.7008, 0.5903, 0.4121], ["O", 0.4385, 0.0757, 0.7389], ["O", 0.1551, 0.8335, 0.4116], ["O", 0.1004, 0.9606, 0.7264], ["O", 0.2203, 0.063, 0.1736], ["O", 0.9713, 0.0986, 0.224], ["Hf", 0.3144, 0.1383, 0.3156], ["O", 0.4969, 0.7684, 0.1556], ["O", 0.3978, 0.1356, 0.9871], ["O", 0.8909, 0.7653, 0.9787], ["O", 0.0585, 0.5821, 0.3464], ["Ti", 0.4337, 0.6453, 0.2855], ["O", 0.391, 0.8763, 0.9218], ["O", 0.3039, 0.5494, 0.2175], ["O", 0.7098, 0.7369, 0.2789], ["Hf", 0.7639, 0.2909, 0.9458], ["O", 0.0945, 0.5361, 0.0886], ["Hf", 0.1172, 0.9169, 0.24], ["O", 0.2955, 0.1045, 0.5277], ["Ti", 0.2223, 0.6463, 0.0683], ["Hf", 0.46, 0.0013, 0.5532], ["O", 0.9562, 0.9127, 0.5257], ["O", 0.758, 0.7623, 0.7197], ["O", 0.8969, 0.9563, 0.8352], ["O", 0.4947, 0.6857, 0.7787], ["O", 0.8357, 0.2318, 0.7883], ["O", 0.127, 0.2931, 0.0797], ["O", 0.5802, 0.6013, 0.5642], ["Ti", 0.8464, 0.3775, 0.6724], ["Hf", 0.5839, 0.8945, 0.2769], ["O", 0.7932, 0.0577, 0.6306], ["O", 0.9607, 0.8064, 0.2739], ["O", 0.6394, 0.8993, 0.9314], ["Hf", 0.7159, 0.1765, 0.5155], ["O", 0.28, 0.3045, 0.4076], ["O", 0.847, 0.6055, 0.1318], ["O", 0.5825, 0.0559, 0.1669], ["Hf", 0.5141, 0.2586, 0.7285], ["Hf", 0.1187, 0.5457, 0.7049], ["Ti", 0.8539, 0.5793, 0.9574], ["O", 0.0299, 0.9303, 0.0711], ["Hf", 0.5169, 0.7589, 0.9669], ["O", 0.0067, 0.3938, 0.7344], ["O", 0.8181, 0.4754, 0.3402], ["Hf", 0.072, 0.3902, 0.9377], ["O", 0.2226, 0.4687, 0.8579], ["O", 0.7948, 0.5237, 0.6098], ["O", 0.2167, 0.7779, 0.1664], ["O", 0.6715, 0.3153, 0.6425], ["O", 0.4905, 0.7726, 0.3968], ["Ti", 0.3483, 0.0262, 0.8804], ["Hf", 0.7833, 0.1078, 0.1753], ["O", 0.8136, 0.7274, 0.4784], ["O", 0.5895, 0.2437, 0.9007], ["O", 0.6905, 0.6626, 0.9215], ["O", 0.5535, 0.5415, 0.3059], ["O", 0.8728, 0.1519, 0.02], ["O", 0.4334, 0.0046, 0.3581], ["Hf", 0.9866, 0.1922, 0.3917], ["Ti", 0.2279, 0.2681, 0.5717], ["Hf", 0.217, 0.4835, 0.3742], ["O", 0.2995, 0.6104, 0.684], ["O", 0.3214, 0.8742, 0.592], ["O", 0.5344, 0.1717, 0.5471], ["O", 0.5092, 0.4517, 0.7813], ["O", 0.054, 0.6877, 0.621], ["O", 0.0572, 0.2044, 0.8712], ["O", 0.1844, 0.015, 0.9301], ["O", 0.7649, 0.4588, 0.8422], ["O", 0.684, 0.2615, 0.1171], ["O", 0.8976, 0.4092, 0.0304], ["Hf", 0.4288, 0.7151, 0.5787], ["Hf", 0.9643, 0.1072, 0.736], ["Hf", 0.1562, 0.9658, 0.5489], ["Ti", 0.8375, 0.7758, 0.1711], ["O", 0.6728, 0.9814, 0.4287], ["O", 0.3352, 0.3004, 0.687], ["O", 0.7979, 0.1823, 0.3476], ["O", 0.167, 0.7227, 0.9224], ["O", 0.8807, 0.2769, 0.5375], ["O", 0.0496, 0.3415, 0.3181], ["Hf", 0.0664, 0.8696, 0.8996], ["Hf", 0.0002, 0.7371, 0.4559], ["O", 0.5675, 0.8613, 0.608], ["Hf", 0.0737, 0.1238, 0.0485], ["O", 0.161, 0.4354, 0.5552], ["Ti", 0.7749, 0.8376, 0.8717], ["O", 0.3379, 0.6058, 0.4415], ["O", 0.4226, 0.2436, 0.2095], ["O", 0.077, 0.1627, 0.5859], ["O", 0.7572, 0.9246, 0.1642], ["O", 0.988, 0.571, 0.8653]]}, "structure_after_r2scan": {"lattice_angstrom": [[10.899, -0.13, 0.263], [-0.13, 10.908, -0.092], [0.263, -0.092, 10.809]], "sites_fractional": [["Hf", 0.7544, 0.8843, 0.5633], ["Hf", 0.6632, 0.5791, 0.7339], ["Hf", 0.9514, 0.4837, 0.2252], ["Ti", 0.379, 0.547, 0.8206], ["Ti", 0.5225, 0.1871, 0.0888], ["O", 0.1253, 0.0584, 0.3837], ["O", 0.3838, 0.6123, 0.9827], ["Hf", 0.6802, 0.6094, 0.3853], ["O", 0.4339, 0.076, 0.7381], ["O", 0.1513, 0.8289, 0.4115], ["O", 0.1039, 0.9564, 0.7274], ["O", 0.2184, 0.0594, 0.1732], ["O", 0.9714, 0.1063, 0.2251], ["Hf", 0.3126, 0.1309, 0.3157], ["O", 0.4902, 0.7747, 0.1538], ["O", 0.4009, 0.1204, 0.9914], ["O", 0.8909, 0.7655, 0.9658], ["O", 0.0547, 0.5832, 0.3514], ["Ti", 0.4242, 0.6452, 0.2779], ["O", 0.3911, 0.8686, 0.9113], ["O", 0.2957, 0.5481, 0.2164], ["O", 0.7123, 0.7453, 0.2555], ["Hf", 0.7616, 0.2925, 0.9498], ["O", 0.0961, 0.5298, 0.0867], ["Hf", 0.119, 0.9095, 0.2416], ["O", 0.2989, 0.1039, 0.5236], ["Ti", 0.2195, 0.6428, 0.0607], ["Hf", 0.4637, 0.0024, 0.5451], ["O", 0.9539, 0.9069, 0.5367], ["O", 0.7516, 0.7687, 0.7151], ["O", 0.8974, 0.9582, 0.8415], ["O", 0.4988, 0.6817, 0.7769], ["O", 0.8395, 0.2308, 0.7923], ["O", 0.1295, 0.2888, 0.0757], ["O", 0.5874, 0.5967, 0.5598], ["Ti", 0.8554, 0.3781, 0.6811], ["Hf", 0.5892, 0.8943, 0.2686], ["O", 0.7919, 0.0586, 0.631], ["O", 0.9585, 0.8097, 0.284], ["O", 0.6389, 0.9006, 0.9367], ["Hf", 0.7213, 0.1813, 0.5234], ["O", 0.2648, 0.2984, 0.4028], ["O", 0.8676, 0.6206, 0.1316], ["O", 0.5872, 0.0556, 0.1628], ["Hf", 0.5121, 0.2584, 0.7326], ["Hf", 0.121, 0.5504, 0.7098], ["Ti", 0.8518, 0.5803, 0.9601], ["O", 0.0176, 0.916, 0.0798], ["Hf", 0.5154, 0.7595, 0.964], ["O", 0.0137, 0.3908, 0.7427], ["O", 0.8031, 0.4882, 0.3356], ["Hf", 0.071, 0.385, 0.939], ["O", 0.2218, 0.4702, 0.8595], ["O", 0.8174, 0.5288, 0.6336], ["O", 0.2166, 0.7739, 0.1624], ["O", 0.6781, 0.3184, 0.6527], ["O", 0.5102, 0.7603, 0.3948], ["Ti", 0.3465, 0.0181, 0.8804], ["Hf", 0.7814, 0.1195, 0.1816], ["O", 0.8025, 0.7296, 0.4709], ["O", 0.5879, 0.2425, 0.9044], ["O", 0.6895, 0.6644, 0.9192], ["O", 0.5436, 0.5429, 0.2788], ["O", 0.8737, 0.1578, 0.0248], ["O", 0.4313, 0.9963, 0.3527], ["Hf", 0.9927, 0.1965, 0.391], ["Ti", 0.2275, 0.268, 0.5747], ["Hf", 0.2084, 0.4814, 0.3751], ["O", 0.3029, 0.6116, 0.6857], ["O", 0.3242, 0.8702, 0.5815], ["O", 0.5381, 0.1762, 0.5515], ["O", 0.5102, 0.4494, 0.7827], ["O", 0.0554, 0.6859, 0.6234], ["O", 0.0602, 0.1963, 0.8708], ["O", 0.1807, 0.005, 0.9364], ["O", 0.7602, 0.4568, 0.8542], ["O", 0.6803, 0.266, 0.1228], ["O", 0.8953, 0.4114, 0.0356], ["Hf", 0.4342, 0.7146, 0.578], ["Hf", 0.9646, 0.1042, 0.7401], ["Hf", 0.1597, 0.9618, 0.5483], ["Ti", 0.8592, 0.796, 0.1577], ["O", 0.6639, 0.9864, 0.4312], ["O", 0.3369, 0.3001, 0.686], ["O", 0.8029, 0.1928, 0.3533], ["O", 0.1658, 0.7211, 0.9177], ["O", 0.8899, 0.2792, 0.5419], ["O", 0.0463, 0.3499, 0.3156], ["Hf", 0.0636, 0.864, 0.8965], ["Hf", 0.9915, 0.7339, 0.4639], ["O", 0.5623, 0.8628, 0.6098], ["Hf", 0.0718, 0.1214, 0.0516], ["O", 0.165, 0.4364, 0.5598], ["Ti", 0.7727, 0.838, 0.8682], ["O", 0.3362, 0.6062, 0.4384], ["O", 0.4234, 0.2387, 0.2118], ["O", 0.0808, 0.1617, 0.5904], ["O", 0.767, 0.9367, 0.1703], ["O", 0.9877, 0.571, 0.8676]]}, "run_times": ["r²SCAN and HSE06 on the channel's crystal in our DFT code (8 atoms): 44 s on 16 vCPUs (Intel Xeon).", "melt, quench and vibrations of the glass with PET-MAD, 6 runs (99 atoms): 1,071 to 1,687 s each on 4 vCPUs (AMD EPYC, Intel Xeon).", "r²SCAN relaxation of the glass in our DFT code, 6 runs (99 atoms): 210 to 593 s each on 16 vCPUs (AMD EPYC).", "levels of the glass in our DFT code, once with HSE06 and twice with dielectric-dependent PBE0, 6 runs (99 atoms): 359 to 707 s each on 16 vCPUs (AMD EPYC, Intel Xeon).", "melt and quench of the insulator on the channel with PET-MAD, 10 runs (224 atoms): 594 to 1,054 s each on 16 vCPUs (AMD EPYC, Intel Xeon).", "r²SCAN relaxation of the stack in our DFT code, 10 runs (224 atoms): 370 to 899 s each on 16 vCPUs (AMD EPYC, Intel Xeon)."]}